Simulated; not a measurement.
{"formula": "ZrVMn", "space_group": "Amm2", "property": "orbital make-up of the electronic states", "method": {"name": "r²SCAN, with Löwdin's projections of the states", "program": "our DFT code", "known_error": "In our tests on 61 crystals, our DFT code and VASP agreed within 0.05 eV on a centre and 1 point on a share nine times in ten, but another choice of orbitals often changes a share by 10 to 60% of itself, and typically moves a centre by 0.1 eV, or by 0.3 for an early metal's d and 0.7 for a metal's p."}, "notes": ["Our DFT code projects the states on free atoms' orbitals, made orthogonal by Löwdin's method, and our own script averages over energy, so counts and shares are approximate.", "A shell's centre is the mean energy of the middle 80% of its filled states, over all its element's atoms, and its marks are the means around their 10% and 90% points. Its count includes its share of the bonds, so a formally empty shell has one too.", "Energies are from the Fermi level, and states are counted down to −12 eV, or −17 for Zr 4d and V 3d. A shell may have gaps between its marks, so its centre is a mean and needn't be a level. Weight in a distant band can pull a mark far out, and the centre too.", "Densities of states are of both spins, and are converged to about 5%, except beside narrow peaks and in dips. Those at the Fermi level are averaged over about 0.1 eV, so beside a steep edge they take in its tail.", "The rest of the states lies in shells that aren't named, such as most elements' outer s, or in no orbital, as between the atoms. Most metals' empty p shells aren't projected on, so their neighbours' counts and shares take in part of that weight.", "The remaining notes are on the crystal's structure and ground state.", "r²SCAN can give a metal moments that are too large, or that the real one lacks, and can choose the wrong order.", "r²SCAN's large moments on V or Mn made several metals' volumes over 5% too large in our tests."], "values": {"filled_shells": {"Zr 4d": {"electrons_per_atom": 3.2, "centre_eV": -1.52, "lower_mark_eV": -3.5, "upper_mark_eV": -0.3}, "V 3d": {"electrons_per_atom": 3.9, "centre_eV": -1.35, "lower_mark_eV": -2.9, "upper_mark_eV": -0.3}, "Mn 3d": {"electrons_per_atom": 5.7, "centre_eV": -2.32, "lower_mark_eV": -3.5, "upper_mark_eV": -0.6}}, "states_at_the_fermi_level_per_eV_per_atom": 0.97, "mean_states_per_eV_per_atom_in_ranges_from_the_fermi_level": {"−1.5 to 0 eV": 1.39, "−0.3 to 0 eV": 1.27, "0 to 0.3 eV": 0.86, "0 to 1.5 eV": 0.94}, "shares_at_the_fermi_level_percent": {"Zr 4d": 32, "V 3d": 30, "Mn 3d": 22, "the rest": 16}, "states_at_the_fermi_level_per_eV_per_atom_of_its_element": {"Zr 4d": 0.92, "V 3d": 0.86, "Mn 3d": 0.65}}, "structure": {"cell": {"a": 8.267, "b": 5.254, "c": 9.093}, "sites": [["Zr", "4c", 0.1867, 0, 0], ["Zr", "4c", 0.3144, 0, 0.3294], ["V", "4c", 0.2539, 0, 0.6678], ["V", "4d", 0, 0.2385, 0.251], ["Mn", "2a", 0, 0, 0.4983], ["Mn", "2b", 0.5, 0, 0.8384], ["Mn", "4e", 0.5, 0.248, 0.083]], "relaxed_in": "r²SCAN", "starting_structure": "a guess, made by putting other elements into another crystal's structure, and relaxing or resizing it with learned potentials"}, "ground_state": {"method": "r²SCAN", "program": "our DFT code", "energy_above_hull_meV_per_atom": 56, "magnetic_order": "antiferromagnetic"}, "notes_on_the_results": {"notes": ["Within 1.5 eV of the Fermi level the density of states, per eV and atom and averaged over about 0.1 eV, is highest (1.75) at −0.70 eV. Within 1.5 eV of the Fermi level it is lowest (0.71) at +0.65 eV.", "The remaining notes are on the crystal's structure and ground state.", "The crystal lies 56 meV per atom above another structure of this formula, one from OQMD in space group Imma."]}, "run_times": {"this_property": ["Our DFT code, r²SCAN single point with density of states (24 atoms, 140 k-points, 832-point k-mesh for the density of states, spin-polarised): 6.0 min on 16 vCPUs (Intel Xeon)."]}}